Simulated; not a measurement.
{"formula": "Mg2CdSeS2", "space_group": "Cmc2_1", "property": "point defect", "of": {"defect": "interstitial H"}, "method": {"name": "r²SCAN+rVV10 supercell at one k-point, searched from several starting structures in PBEsol, corrected for its size, and set against HSE06's band edges", "program": "VASP 6.6.1, with our DFT code for the band edges and the permittivity, and pydefect 0.10.1 for the correction", "known_error": "Hydrogen's levels were 0.07 eV from measured ones on average in eight semiconductors, though in wide gaps it came out deep where a shallow state is also seen; formation energies were 0.5 eV off for Schottky and Frenkel pairs, nearly all in halides, and a like calculation of neutral oxygen vacancies was 0.8 eV off."}, "notes": ["Charges from +1 to −1 were calculated, in a supercell of 48 atoms whose images lie 9.7 Å apart. There, at one mean-value k-point, away from Γ, VASP relaxed ten defect structures with PBEsol, and then, with r²SCAN+rVV10, the best at each charge that the defect held. A relaxation stops, often at its first step in the second functional, once it is predicted to gain under 4 meV more in the first or 8 meV in the second, and that gain is counted. One that runs out of steps may have up to 50 meV left. The size correction (after Kumagai and Oba) uses a static permittivity of 7.0 to 7.7 by axis.", "H₂ is taken as no richer than at 1000 K and 1 bar, and all else is at 0 K. Steam and hydrogen's other gaseous compounds are counted only as solids at 0 K, so in a crystal that hydrogen reduces easily the true formation energy is higher.", "Only its likeliest places were calculated, so a lower one may have been missed. Only the nearest neighbours are listed, so longer bonds may be left out. HSE06 often makes so wide a gap too narrow, by a few tenths of an eV or, in the widest, by over 2 eV, so levels may lie further from one edge or both than is given, and one just inside the true gap may be missed. The edges' error also passes into the formation energies of charged states, and of those with a shallow or localised carrier.", "The remaining notes are on the crystal's structure and ground state.", "The gap in r²SCAN+rVV10 is typically 20 to 30% too narrow, by our tests."], "values": {"host_band_gap_eV": 3.44, "stable_charges": [1, -1], "transition_levels": [{"charges": "+1/-1", "above_valence_band_eV": 2.22, "below_conduction_band_eV": 1.22}], "formation_energy_with_fermi_level_at_valence_band_top_eV": {"+1": 0.01, "-1": 4.44}, "formation_energy_with_fermi_level_in_mid_gap_eV": 1.72, "growth_for_these_energies": {"favours_the_defect": "most", "chemical_potentials_from_elements_at_0_K_eV": {"H": -0.71}, "in_equilibrium_with": ["H₂ gas at 1000 K and 1 bar"]}}, "structure": {"cell": {"a": 12.379, "b": 7.112, "c": 6.644}, "sites": [["Mg", "8b", 0.1739, 0.1601, 0], ["Cd", "4a", 0, 0.3201, 0.4829], ["Se", "4a", 0, 0.3205, 0.8823], ["S", "8b", 0.1735, 0.1604, 0.3684]], "relaxed_in": "r²SCAN+rVV10", "starting_structure": "a calculated one from the Alexandria database"}, "ground_state": {"method": "r²SCAN+rVV10", "program": "our DFT code", "energy_above_hull_meV_per_atom": 59, "magnetic_order": "none"}, "notes_on_the_results": {"notes": ["Aligned by the mean electrostatic potential, HSE06's valence-band top lies 0.37 eV below r²SCAN+rVV10's, and its conduction-band bottom 0.14 eV above r²SCAN+rVV10's, whose gap is 2.92 eV with the supercell's settings. Unless it is said below, a deep level stays put while those edges move, so its depth changes by that edge's shift.", "The level (+1/−1) takes more than one electron at once (negative U), and there the charge 0 lies 0.14 eV higher with its electron self-trapped (and its self-interaction taken out).", "At a charge of +1, it has 1 Se at 1.49 Å, and one Cd atom has moved 0.7 Å away from it. At a charge of −1, it has 2 Mg at 1.90 to 1.94 Å.", "The following capture's numbers are only for information, and aren't settled, since one of its two states is never stable. At a charge of 0 the defect can capture a hole from the valence-band top, which frees 2.36 eV. The atoms then rearrange, by 10.0 amu^½ Å in mass-weighted distance, and give 1.16 eV to phonons, so the emission peaks at 1.20 eV. Of that relaxation, 0.19 eV is the correction for the cell's size, mostly for the ions' polarisation beyond it. The motion and its forces are only those within the cell. An atom moves by 1.5 Å or more, so that distance is too long if a like site lies nearer. By the forces that set off that motion, the phonons' mean energy is 136 meV, and so the Huang–Rhys factor is 8.5. That makes the band 0.94 eV wide at half its height in the cold, and 0.94 eV at 300 K. The two states' parabolas cross 0.31 eV up, which is the classical barrier to capture without light. Any error in HSE06's gap passes into these energies. This capture is at the level (+1/0), 2.36 eV above the valence-band top and 1.08 eV below the conduction-band bottom. That isn't among the levels above, since the state at a charge of 0 misses being stable by 0.14 eV where it comes nearest. In that state the electron traps itself. 40% of its orbital is on one Se, with 22% on one Cd, 13% on one H and 6% on another Se, up to 4.9 Å away. The first Se's bond to H, of 1.49 Å, lengthens by 0.30 Å, its 2 bonds to Mg, of 2.66 Å, shorten by 0.12 Å, and its bond to Cd, of 2.76 Å, lengthens by 0.88 Å. The Se moves 0.93 Å relative to those neighbours.", "With the Fermi level at the valence-band top, the formation energy is 2.37 eV at a charge of 0. By these runs that charge is never stable."]}, "run_times": {"this_property": ["Our DFT code, r²SCAN single point, 2 runs (12 atoms): 8 s (36 k-points) and 43 s (128 k-points) on 4 vCPUs.", "Our DFT code, r²SCAN single point with band energies, 3 runs (12 atoms): from 18 s (36 k-points, bands at 4 k-points) to 36 s (36 k-points, bands at 63 k-points) on 4 vCPUs (Intel Xeon), summing to 77 s.", "Our DFT code, HSE06 single point with band energies (12 atoms, 36 k-points, bands at 1 k-point): 70 s on 16 vCPUs (Intel Xeon).", "Our DFT code, r²SCAN DFPT Γ-point phonons, permittivity and Born charges with their ground state (12 atoms, 72 k-points, further k-points of its own for the field's response): 35 s on 16 vCPUs (AMD EPYC).", "pydefect, finite-size charge corrections, 17 runs: 2 to 3 s each on 4 vCPUs, summing to 40 s.", "Its runs, timed or not, include those on the perfect crystal, and any on an element, but not those behind its hull of competing phases."]}}